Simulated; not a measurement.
{"formula": "Ca2V2O7", "space_group": "P-1", "property": "Raman spectrum", "method": {"name": "harmonic modes at Γ, from force constants, Born charges and Raman tensors by perturbation theory in r²SCAN, with Placzek's formula for a powder's areas at 532 nm and 300 K, off resonance", "program": "The DFT code, with our own scripts for the modes, their symmetries and their areas", "known_error": "In our tests on 40 insulators, half of 110 measured Raman lines were met within 1.4%, and nine in ten within 7%; the line of largest area was the one that is measured strongest in 8 of 10 crystals (whose spectra we took from memory), and no efficiency was set against a measured one."}, "notes": ["Strongest means of largest area. Widths aren't calculated, and a narrow line may stand taller.", "Only a few kinds of bond are examined in naming a mode's motion, so it may also stretch others.", "The remaining notes are on the crystal's structure and ground state.", "In our tests on thirteen oxides of pentavalent V, the gap in r²SCAN was from 13% narrower than the measured one to 30% wider, and more often wider."], "structure": {"cell": {"a": 6.662, "b": 6.943, "c": 7.023, "alpha": 85.81, "beta": 63.82, "gamma": 82.68}, "sites": [["Ca", "2i", 0.2361, 0.4482, 0.2375], ["Ca", "2i", 0.244, 0.841, 0.8292], ["V", "2i", 0.2246, 0.9493, 0.3447], ["V", "2i", 0.3021, 0.3334, 0.7338], ["O", "2i", 0.0384, 0.9044, 0.6299], ["O", "2i", 0.1403, 0.1807, 0.9213], ["O", "2i", 0.1555, 0.4464, 0.6037], ["O", "2i", 0.2546, 0.7862, 0.1711], ["O", "2i", 0.3643, 0.5061, 0.8604], ["O", "2i", 0.3885, 0.1295, 0.238], ["O", "2i", 0.4524, 0.8, 0.4364]], "relaxed_in": "r²SCAN", "starting_structure": "a calculated one from the Materials Project"}, "values": {"lines_allowed_by_symmetry": 33, "strongest_line_cm-1": 945, "strongest_line_percent_of_area": 17, "strongest_line_efficiency_1e-9_per_cm_per_sr": 190, "total_efficiency_1e-9_per_cm_per_sr": 1100, "lines": [{"frequency_cm-1": 75, "symmetry": "Ag", "area_percent_of_strongest": 12, "kinetic_energy_and_motion": "Ca 52%, O 28%, V 19%"}, {"frequency_cm-1": 85, "symmetry": "Ag", "area_percent_of_strongest": 5, "kinetic_energy_and_motion": "O 52%, Ca 44%"}, {"frequency_cm-1": 121, "symmetry": "Ag", "area_percent_of_strongest": 12, "kinetic_energy_and_motion": "O 55%, V 24%, Ca 21%"}, {"frequency_cm-1": 139, "symmetry": "Ag", "area_percent_of_strongest": 3, "kinetic_energy_and_motion": "O 47%, V 37%, Ca 16%"}, {"frequency_cm-1": 149, "symmetry": "Ag", "area_percent_of_strongest": 5, "kinetic_energy_and_motion": "O 57%, V 24%, Ca 19%"}, {"frequency_cm-1": 162, "symmetry": "Ag", "area_percent_of_strongest": 2, "kinetic_energy_and_motion": "Ca 40%, O 34%, V 25%"}, {"frequency_cm-1": 168, "symmetry": "Ag", "area_percent_of_strongest": 5, "kinetic_energy_and_motion": "O 83%"}, {"frequency_cm-1": 177, "symmetry": "Ag", "area_percent_of_strongest": 4, "kinetic_energy_and_motion": "O 41%, Ca 34%, V 25%"}, {"frequency_cm-1": 191, "symmetry": "Ag", "area_percent_of_strongest": 12, "kinetic_energy_and_motion": "O 43%, Ca 42%"}, {"frequency_cm-1": 201, "symmetry": "Ag", "area_percent_of_strongest": 5, "kinetic_energy_and_motion": "O 57%, Ca 36%"}, {"frequency_cm-1": 224, "symmetry": "Ag", "area_percent_of_strongest": 12, "kinetic_energy_and_motion": "Ca 53%, O 26%, V 21%"}, {"frequency_cm-1": 234, "symmetry": "Ag", "area_percent_of_strongest": 6, "kinetic_energy_and_motion": "Ca 50%, O 37%"}, {"frequency_cm-1": 246, "symmetry": "Ag", "area_percent_of_strongest": 1, "kinetic_energy_and_motion": "Ca 52%, O 38%"}, {"frequency_cm-1": 255, "symmetry": "Ag", "area_percent_of_strongest": 7, "kinetic_energy_and_motion": "Ca 40%, O 34%, V 26%"}, {"frequency_cm-1": 280, "symmetry": "Ag", "area_percent_of_strongest": 12, "kinetic_energy_and_motion": "O 58%, Ca 26%, V 17%"}, {"frequency_cm-1": 286, "symmetry": "Ag", "area_percent_of_strongest": 5, "kinetic_energy_and_motion": "O 74%"}, {"frequency_cm-1": 295, "symmetry": "Ag", "area_percent_of_strongest": 13, "kinetic_energy_and_motion": "O 53%, V 24%, Ca 23%"}, {"frequency_cm-1": 330, "symmetry": "Ag", "area_percent_of_strongest": 27, "kinetic_energy_and_motion": "O 57%, V 36%"}, {"frequency_cm-1": 339, "symmetry": "Ag", "area_percent_of_strongest": 52, "kinetic_energy_and_motion": "O 86%"}, {"frequency_cm-1": 364, "symmetry": "Ag", "area_percent_of_strongest": 11, "kinetic_energy_and_motion": "O 81%"}, {"frequency_cm-1": 384, "symmetry": "Ag", "area_percent_of_strongest": 56, "kinetic_energy_and_motion": "O 92%"}, {"frequency_cm-1": 400, "symmetry": "Ag", "area_percent_of_strongest": 3, "kinetic_energy_and_motion": "O 87%"}, {"frequency_cm-1": 409, "symmetry": "Ag", "area_percent_of_strongest": 21, "kinetic_energy_and_motion": "O 78%, V 18%"}, {"frequency_cm-1": 424, "symmetry": "Ag", "area_percent_of_strongest": 2, "kinetic_energy_and_motion": "O 90%"}, {"frequency_cm-1": 454, "symmetry": "Ag", "area_percent_of_strongest": 9, "kinetic_energy_and_motion": "O 82%, V 17%"}, {"frequency_cm-1": 539, "symmetry": "Ag", "area_percent_of_strongest": 7, "kinetic_energy_and_motion": "O 94%; stretches V–O"}, {"frequency_cm-1": 714, "symmetry": "Ag", "area_percent_of_strongest": 26, "kinetic_energy_and_motion": "O 90%; stretches V–O"}, {"frequency_cm-1": 777, "symmetry": "Ag", "area_percent_of_strongest": 37, "kinetic_energy_and_motion": "O 65%, V 35%; stretches V–O"}, {"frequency_cm-1": 797, "symmetry": "Ag", "area_percent_of_strongest": 18, "kinetic_energy_and_motion": "O 74%, V 25%; stretches V–O"}, {"frequency_cm-1": 863, "symmetry": "Ag", "area_percent_of_strongest": 41, "kinetic_energy_and_motion": "O 77%, V 22%; stretches V–O"}, {"frequency_cm-1": 869, "symmetry": "Ag", "area_percent_of_strongest": 14, "kinetic_energy_and_motion": "O 69%, V 31%; stretches V–O"}, {"frequency_cm-1": 886, "symmetry": "Ag", "area_percent_of_strongest": 49, "kinetic_energy_and_motion": "O 81%, V 19%; stretches V–O"}, {"frequency_cm-1": 945, "symmetry": "Ag", "area_percent_of_strongest": 100, "kinetic_energy_and_motion": "O 81%, V 19%; stretches V–O"}], "optical_modes_by_where_symmetry_allows_them": {"Raman": "33Ag", "infrared": "30Au"}, "mean_electronic_permittivity": 3.78}, "ground_state": {"method": "r²SCAN", "program": "dft", "energy_above_hull_meV_per_atom": 0, "magnetic_order": "none"}, "notes_on_the_results": {"notes": ["In the vibration at 945 cm⁻¹, with the largest move of an atom taken as 0.1 Å, the first-order changes of length include −0.03 to +0.13 Å for V–O (1.65 to 1.86 Å long, and changing most at 1.65) and −0.06 to +0.01 Å for Ca–O (2.31 to 2.50 Å long, and changing most at 2.43).", "For the three strongest lines, the sites with at least 15% of the kinetic energy are: O4 (58%), V1 (17%) and O6 (17%) in the Ag line at 945 cm⁻¹; O5 (32%), O7 (26%) and O4 (16%) in the Ag line at 384 cm⁻¹; O2 (26%) and O5 (21%) in the Ag line at 339 cm⁻¹. An element's sites are numbered in the structure's order.", "A separate calculation of its harmonic spectrum, by frozen waves, found no imaginary mode at its own wavevectors."]}, "run_times": {"this_property": ["r²SCAN DFPT Γ-point phonons, permittivity and Born charges with their ground state (22 atoms, 36 k-points, further k-points of its own for the field's response): 5 s on one H100 GPU.", "r²SCAN DFPT Raman tensors and χ⁽²⁾ with their ground state (22 atoms, 3×3×3 k-mesh, further k-points of its own for the field's response): 2.5 min on 16 vCPUs (Intel Xeon).", "Together these used 41 vCPU-minutes and 5 s of an H100."]}}